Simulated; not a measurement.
{"formula": "Ca2AlF8", "space_group": "C2/m", "property": "band gap", "method": {"name": "HSE06, without phonons or spin–orbit coupling", "program": "dft", "known_error": "We have no test on such magnets, and in our tests on 44 magnetic insulators of 3d metals HSE06 missed the measured gap by 0.7 eV on average."}, "notes": ["The least direct gap is taken within one spin.", "HSE06's band edges were sought on its k-mesh, at points where the ground state's bands lie at or near their edges, and where its own levels pointed to a narrower gap. So a place that symmetry doesn't fix is usually taken from those bands, and is only rough.", "Coordinates of k are in the reciprocal axes of the conventional cell.", "The remaining notes are on the crystal's structure and ground state.", "r²SCAN can choose the wrong magnetic order, or give one to a crystal that really has none."], "caution": "The crystal's structure or ground state is in some doubt; see the notes after the results.", "values": {"band_gap_eV": 1.91, "gap_type": "indirect, but nearly direct", "valence_top_at": "zone-boundary point k = (0.5, 0.5, 0)", "conduction_bottom_at": "near k = (0.18, 0, 0.2)", "least_direct_gap_eV": 1.93, "least_direct_gap_at": "zone-boundary point k = (0.5, 0.5, 0)", "sizes_of_the_largest_moments_within_atomic_spheres_μB": {"F": 0.46}}, "structure": {"cell": {"a": 9.584, "b": 7.031, "c": 4.5, "beta": 114.14}, "sites": [["Ca", "4i", 0.3396, 0, 0.6265], ["Al", "2a", 0, 0, 0], ["F", "4i", 0.0946, 0, 0.7158], ["F", "4i", 0.4028, 0, 0.1799], ["F", "8j", 0.133, 0.1766, 0.2366]], "relaxed_in": "r²SCAN", "starting_structure": "a calculated one from the Alexandria database"}, "ground_state": {"method": "r²SCAN", "program": "dft", "energy_above_hull_meV_per_atom": 61, "band_gap_eV": 0.54, "magnetic_order": "ferromagnetic", "kind_of_order_is_decided_in_this_method": false}, "notes_on_the_results": {"notes": ["Both edges belong to the minority spin.", "The remaining notes are on the crystal's structure and ground state.", "The magnetic order is undecided, since the lowest states are too close to rank with confidence."]}, "run_times": {"this_property": ["HSE06 single point with band energies (11 atoms, 60 k-points, bands at 7 k-points, spin-polarised): 47 s on 16 vCPUs (Intel Xeon)."]}}